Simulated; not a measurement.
{"formula": "PbUO4", "space_group": "Pbcm", "property": "point defect", "of": {"defect": "O vacancy", "site": ["O", "8e", 0.2963, 0.0863, 0.5782]}, "method": {"name": "DD-RSH-CAM supercell at one k-point, with the atoms held where r²SCAN left them after a search in PBEsol, and corrected for its size", "program": "VASP 6.6.1, with our DFT code for the band gap and the permittivities, and pydefect 0.10.1 for the correction", "known_error": "Seven anion vacancies' levels were 0.2 eV from measured ones on average."}, "notes": ["The remaining notes are on the crystal's structure and ground state.", "Where empty 5f levels set the gap, that in r²SCAN can be far narrower than a hybrid functional's, and we haven't tested it against measurement.", "With spin–orbit coupling a gap in r²SCAN is usually too narrow, so it needn't be nearer the real one than the gap without."], "caution": "Some of these results are doubtful; see the notes after them.", "values": {"stable_charges": null, "transition_levels": null}, "structure": {"cell": {"a": 5.586, "b": 7.98, "c": 8.248}, "sites": [["Pb", "4d", 0.4947, 0.2049, 0.25], ["U", "4a", 0, 0, 0], ["O", "4c", 0.8425, 0.25, 0], ["O", "4d", 0.1357, 0.0395, 0.25], ["O", "8e", 0.2963, 0.0863, 0.5782]], "relaxed_in": "r²SCAN", "starting_structure": "a calculated one from the Materials Project"}, "ground_state": {"method": "r²SCAN", "program": "our DFT code", "energy_above_hull_meV_per_atom": 0, "magnetic_order": "none"}, "notes_on_the_results": {"notes": ["Charges from +2 to 0 were calculated, in a supercell of 48 atoms whose images lie 9.7 Å apart. There, at one mean-value k-point, away from Γ, VASP relaxed six defect structures with PBEsol, and then, with r²SCAN, the best at each charge that the defect held. A relaxation stops, often at its first step in the second functional, once it is predicted to gain under 4 meV more in the first or 8 meV in the second, and that gain is counted. One that runs out of steps may have up to 50 meV left. The size correction (after Kumagai and Oba) uses a static permittivity of 24 to 52 by axis. Of three sites it is on the one that is lowest at a charge of +2, by 1.34 and 1.39 eV in PBEsol. Its other charges were started only there, and on another site its levels may differ.", "VASP then ran DD-RSH-CAM on three of the defect's structures and on the perfect cell, with the atoms held. Those are the states that were stable in r²SCAN or might become so, and the hybrid hasn't tested any other charge. The valence-band top is the perfect cell's highest level, moved by r²SCAN's step from its k-point to the true top, and the gap of 4.1 eV is DD-RSH-CAM's by our DFT code. These values leave out spin–orbit coupling, which narrows the ground state's gap by 0.31 eV. DD-RSH-CAM's share of exact exchange falls from 100% at short range to 18% at long range, which is the inverse of the crystal's electronic permittivity, and is half way between at 0.4 Å. Where a band edge is made of f levels, DD-RSH-CAM's gap can be far too wide. In our tests of CeO₂ and ThO₂, whose f shells are empty, it is 5.0 and 7.3 eV, where HSE06 gives 3.6 and 6.1.", "Its levels in DD-RSH-CAM aren't settled, since not every run finished soundly.", "Counting from the valence-band top, the study from r²SCAN's energies, in HSE06's gap of 3.1 eV, has (+2/+1) at 1.51 eV; (+1/0) not settled. That puts (+2/+1) 1.63 eV below HSE06's conduction-band bottom.", "These further numbers aren't settled. By DD-RSH-CAM's own states, at +2 and +1, (+2/+1) lies 1.23 eV above the valence-band top."]}, "run_times": {"this_property": ["Our DFT code, r²SCAN DFPT permittivity and Born charges with their ground state (24 atoms, 48 k-points, 192-point k-mesh for the field's response in a reduced basis): 4.2 min on 16 vCPUs (AMD EPYC).", "Our DFT code, RPA@r²SCAN dielectric matrix at one q-point with its ground state (24 atoms, 2 k-points, 1,534 empty bands, 150 eV screening cutoff): 88 s on 16 vCPUs (Intel Xeon).", "Our DFT code, DD-RSH-CAM single point (24 atoms, 36 k-points): 2.5 min on 16 vCPUs (AMD EPYC).", "Our DFT code, r²SCAN single point (24 atoms, 24 k-points): 27 s on 4 vCPUs (AMD EPYC).", "Our DFT code, HSE06 single point (24 atoms, 36 k-points): 97 s on 16 vCPUs (AMD EPYC).", "Our DFT code, r²SCAN single point with band energies (24 atoms, 54 k-points, bands at 4 k-points): 12 s on 4 vCPUs (AMD EPYC).", "Our DFT code, r²SCAN DFPT Γ-point phonons, permittivity and Born charges with their ground state (24 atoms, 48 k-points, 192-point k-mesh for the field's response in a reduced basis): 17 min on 16 vCPUs (AMD EPYC).", "pydefect, finite-size charge corrections, 9 runs: 2 to 3 s each on 4 vCPUs, summing to 22 s.", "Its runs, timed or not, include those on the perfect crystal, and the semilocal search for the defect's structures."]}}